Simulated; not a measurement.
{"formula": "C8H4CuN2O4", "space_group": "Pnma", "property": "electric field gradients and quadrupole couplings", "method": {"name": "r²SCAN+rVV10", "program": "dft", "known_error": "In our tests on 74 crystals, none a known magnet or with a U, 83 quadrupole couplings lay typically 10% from the measured ones, but small ones can be far off, and in four salts with nearly degenerate d orbitals Fe's Mössbauer splittings were mostly 1.6 to 3 times too large."}, "notes": ["The gradients are for atoms at rest. Vzz is the tensor's principal value of largest size. A coupling is the size of eQVzz/h, for the isotope's tabulated quadrupole moment Q (Stone, IAEA, INDC(NDS)-0833, 2021). A site's number counts its element's sites in the structure's order.", "The gradients are those of the magnetic state, whose order, uneven filling of the orbitals or slight distortion can give a site a gradient or an asymmetry that the structure's symmetry forbids. Where it makes a site's atoms differ, the largest is given. An NQR line leaves out the hyperfine field of that order, which would split it.", "Our tests had no ²H, and no ¹⁴N in a molecule. Where water or a CH₃, NH₃ or NH₄ group turns, a measured coupling is an average, and can be far smaller.", "The remaining notes are on the crystal's structure and ground state.", "Without a U, the gap in r²SCAN+rVV10 of a compound with moments on an open d shell can be several times too narrow.", "r²SCAN+rVV10 can choose the wrong magnetic order, or give one to a crystal that really has none."], "caution": "Some of these results are doubtful; see the notes after them.", "structure": {"cell": {"a": 7.318, "b": 6.687, "c": 15.242}, "sites": [["Cu", "4c", 0.081, 0.25, 0.1753], ["C", "4c", 0.0263, 0.25, 0.5007], ["C", "4c", 0.1485, 0.25, 0.4208], ["C", "4c", 0.3677, 0.25, 0.0598], ["C", "4c", 0.4851, 0.25, 0.1349], ["C", "8d", 0.0373, 0.6468, 0.1096], ["C", "8d", 0.1607, 0.6464, 0.2477], ["O", "4c", 0.049, 0.25, 0.5803], ["O", "4c", 0.1961, 0.25, 0.0543], ["O", "4c", 0.3162, 0.25, 0.4098], ["O", "4c", 0.4387, 0.25, 0.2151], ["N", "8d", 0.0987, 0.5441, 0.1786], ["H", "8d", -0.0178, 0.564, 0.0551], ["H", "8d", 0.2071, 0.5622, 0.3041]], "relaxed_in": "r²SCAN+rVV10", "starting_structure": "a measured one from the Crystallography Open Database"}, "values": {"sites": {"Cu": {"Vzz_1e21_V_per_m2": -8.75, "asymmetry": 0.3, "Vzz_axis": "at 83° to its shortest bond (to O)", "isotope": "63Cu", "quadrupole_coupling_size_MHz": 46.6, "highest_NQR_line_MHz": 23.6}, "C1": {"Vzz_1e21_V_per_m2": 3.38, "asymmetry": 0.09}, "C2": {"Vzz_1e21_V_per_m2": 3.23, "asymmetry": 0.24}, "C3": {"Vzz_1e21_V_per_m2": 3.24, "asymmetry": 0.68}, "C4": {"Vzz_1e21_V_per_m2": 2.75, "asymmetry": 0.94}, "C5": {"Vzz_1e21_V_per_m2": 3.29, "asymmetry": 0.89}, "C6": {"Vzz_1e21_V_per_m2": 2.94, "asymmetry": 0.89}, "O1": {"Vzz_1e21_V_per_m2": -13.1, "asymmetry": 0.19, "isotope": "17O", "quadrupole_coupling_size_MHz": 8.12, "highest_NQR_line_MHz": 2.42}, "O2": {"Vzz_1e21_V_per_m2": 9.15, "asymmetry": 0.5, "isotope": "17O", "quadrupole_coupling_size_MHz": 5.67, "highest_NQR_line_MHz": 1.63}, "O3": {"Vzz_1e21_V_per_m2": -12.8, "asymmetry": 0.49, "isotope": "17O", "quadrupole_coupling_size_MHz": 7.92, "highest_NQR_line_MHz": 2.28}, "O4": {"Vzz_1e21_V_per_m2": 10.8, "asymmetry": 0.33, "isotope": "17O", "quadrupole_coupling_size_MHz": 6.7, "highest_NQR_line_MHz": 1.97}, "N": {"Vzz_1e21_V_per_m2": -6.71, "asymmetry": 0.4, "isotope": "14N", "quadrupole_coupling_size_MHz": 3.31, "highest_NQR_line_MHz": 2.82}, "H1": {"Vzz_1e21_V_per_m2": 2.89, "asymmetry": 0.05, "isotope": "2H", "quadrupole_coupling_size_MHz": 0.199, "highest_NQR_line_MHz": 0.152}, "H2": {"Vzz_1e21_V_per_m2": 2.81, "asymmetry": 0.09, "isotope": "2H", "quadrupole_coupling_size_MHz": 0.194, "highest_NQR_line_MHz": 0.15}}}, "ground_state": {"method": "r²SCAN+rVV10", "program": "dft", "energy_above_hull_meV_per_atom": 333, "magnetic_order": "antiferromagnetic"}, "notes_on_the_results": {"notes": ["By Löwdin's projections, Cu's d orbitals hold 9.35 electrons, and dxy + dx²−y² − (dxz + dyz)/2 − dz² is −0.53, with z along the axis of Vzz. These counts move charge from anions to cations, so they compare only between sites with like neighbours, and to about 0.03 electron. A positive imbalance makes Vzz more positive, but uneven p orbitals, which aren't counted, often outweigh it.", "Where the asymmetry is near 1, Vzz's sign and axis say little."]}, "run_times": {"this_property": ["r²SCAN+rVV10 single point with electric field gradients (152 atoms, 32 k-points, spin-polarised): 4.6 min on 16 vCPUs (AMD EPYC).", "r²SCAN+rVV10 single point (152 atoms, 32 k-points, spin-polarised): 7.4 min on 16 vCPUs (AMD EPYC).", "Together these used 3.2 vCPU-hours."]}}